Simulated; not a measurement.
{"formula": "La2IrCuGe4", "space_group": "Amm2", "property": "relaxed structure and formation energy", "method": {"name": "r²SCAN", "program": "dft", "known_error": "On alloys and other crystals with few anions or none in our tests, it missed measured formation enthalpies by 0.05 eV per atom and volumes by 1.5% on average. Its competing phases and elements may have used one too. Put on one zero, their energies agreed within 0.13 meV per atom in nine of ten, but about one magnetic run in fifty ended in another state."}, "notes": ["A learned potential took the relaxation's first steps, and DFT finished it. No distortion of lower symmetry was looked for, except any that an order of spins or orbitals brings, so the crystal may be unstable against one.", "The values with spin–orbit coupling rest on a further run, with no atom moved. All the others leave it out.", "The hull is built from a list of measured and predicted phases of these elements, in the same method. Most of those were relaxed by a learned potential and then loosely by DFT, which in a few left the potential's cell as it was.", "In our tests the cohesive energies of 22 transition metals missed by 0.4 eV per atom on average, and a compound carries its elements' errors in proportion.", "The states at the Fermi level are averaged over about 0.1 eV.", "A label such as La1 counts that element's sites, in the structure's order.", "The formation energy is relative to double hcp La, fcc Ir, fcc Cu and diamond Ge.", "Our list of phases has no other structure of this formula, so none was compared."], "structure": {"cell": {"a": 4.355, "b": 4.397, "c": 17.156}, "sites": [["La", "2a", 0, 0, 0], ["La", "2b", 0.5, 0, 0.219], ["Ir", "2a", 0, 0, 0.7946], ["Cu", "2b", 0.5, 0, 0.4369], ["Ge", "2a", 0, 0, 0.3637], ["Ge", "2a", 0, 0, 0.6534], ["Ge", "2b", 0.5, 0, 0.5752], ["Ge", "2b", 0.5, 0, 0.8639]], "relaxed_in": "r²SCAN", "before_relaxation": {"source": "a calculated one from the Open Quantum Materials Database", "space_group": "Amm2", "cell": {"a": 4.39, "b": 4.39, "c": 17.234}, "sites": [["La", "2a", 0, 0, 0], ["La", "2b", 0.5, 0, 0.2182], ["Ir", "2a", 0, 0, 0.7933], ["Cu", "2b", 0.5, 0, 0.4368], ["Ge", "2a", 0, 0, 0.3633], ["Ge", "2a", 0, 0, 0.6518], ["Ge", "2b", 0.5, 0, 0.5749], ["Ge", "2b", 0.5, 0, 0.8635]]}}, "values": {"formation_energy_eV_per_atom": -0.791, "energy_above_hull_meV_per_atom": 1, "cohesive_energy_eV_per_atom": 5.09, "band_gap_eV": 0.0, "states_at_fermi_level_per_eV_per_atom": 0.33, "unenhanced_sommerfeld_coefficient_mJ_per_K2_per_mol_of_atoms": 0.78, "density_g_per_cm3": 8.33, "volume_Å3_per_atom": 20.53, "magnetic_order": "none", "formation_energy_with_spin_orbit_eV_per_atom": -0.787, "band_gap_with_spin_orbit_eV": 0.0, "states_at_fermi_level_with_spin_orbit_per_eV_per_atom": 0.33, "dimensions_of_bonding": 3, "is_polar": true, "nearest_neighbours_Å": {"Cu–Ge": 2.37, "Ir–Ge": 2.42, "La–Ge": 3.19}, "neighbours": {"La1": "10 Ge at 3.19 to 3.43 Å, 4 Cu at 3.28 Å and 1 Ir at 3.52 Å", "La2": "10 Ge at 3.29 to 3.32 Å and 4 Ir at 3.35 Å", "Ir": "5 Ge (1 at 2.42, 2 at 2.48 and 2 at 2.50 Å) and 5 La (4 at 3.35 and 1 at 3.52 Å)", "Cu": "5 Ge (1 at 2.37, 2 at 2.51 and 2 at 2.53 Å) and 4 La at 3.28 Å", "Ge1 and Ge4": "2 Ir at 2.48 to 2.50 Å, 2 Cu at 2.51 to 2.53 Å, 4 Ge at 3.09 Å and 4 La at 3.19 to 3.32 Å", "Ge2": "1 Ir at 2.42 Å, 2 Ge at 2.56 Å and 6 La (4 at 3.29 and 2 at 3.43 Å)", "Ge3": "1 Cu at 2.37 Å, 2 Ge at 2.56 Å and 6 La (2 at 3.31 and 4 at 3.35 Å)"}, "shortest_distances_of_other_pairs_Å": {"Ir–Cu": 3.94}, "lowest_mixture_of_other_formulas": [{"formula": "LaIrGe2", "space_group": "Cmcm", "share_of_atoms": 0.333, "formation_energy_eV_per_atom": -0.896, "structure_is_by_analogy": true}, {"formula": "La2CuGe3", "space_group": "Fmmm", "share_of_atoms": 0.25, "formation_energy_eV_per_atom": -0.825, "structure_is_from": "Alexandria"}, {"formula": "LaCu2Ge2", "space_group": "I4/mmm", "share_of_atoms": 0.208, "formation_energy_eV_per_atom": -0.601, "structure_is_from": "the Materials Project"}, {"formula": "LaIrGe3", "space_group": "I4mm", "share_of_atoms": 0.208, "formation_energy_eV_per_atom": -0.774, "structure_is_from": "the Materials Project"}], "energy_above_that_mixture_meV_per_atom": 1}, "notes_on_the_results": {"notes": ["No lower state came from starting with parallel spins."]}, "run_times": {"relaxation_and_ground_state": ["The learned potential PET-MAD, first guess at the structure, which DFT may not use (8 atoms): 10 s on 4 vCPUs (Intel Xeon).", "r²SCAN single point, 5 runs (8 atoms): from 16 s (64 k-points, spin-polarised) to 34 s (196 k-points, spin-polarised, light settings) on 4 vCPUs (AMD EPYC), summing to 2.2 min.", "r²SCAN relaxation (8 atoms, 280 k-points, 6 steps): 16 s on 16 vCPUs (AMD EPYC).", "r²SCAN single point with band energies (8 atoms, 270 k-points, bands at 238 k-points): 18 s on 16 vCPUs (AMD EPYC).", "r²SCAN single point with density of states (8 atoms, 189 k-points, 1,512-point k-mesh for the density of states): 11 s on 16 vCPUs (AMD EPYC).", "r²SCAN+SOC single point with density of states (8 atoms, 189 k-points, 1,512-point k-mesh for the density of states): 59 s on 16 vCPUs (AMD EPYC).", "Together these used 37 vCPU-minutes."]}}